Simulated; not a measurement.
{"formula": "SrFe3(P2O7)2", "space_group": "P2_1/c", "property": "shifts of the vibrations at Γ with pressure", "method": {"name": "harmonic modes at Γ, from force constants by displacements in r²SCAN+U, in cells with 2% less and more volume, with the shape and atoms relaxed, in the same magnetic order", "program": "The DFT code, with our own scripts for the modes and their slopes", "known_error": "We haven't tested a magnet's slopes against measurement, but in 14 insulators without moments, half of 62 measured slopes, all under 10 cm⁻¹ per GPa, were met within 0.4."}, "notes": ["A Grüneisen parameter is −d ln ν/d ln V, and a slope is that times the frequency over the bulk modulus, both at zero pressure and 0 K.", "In our tests, two codes' Grüneisen parameters differed by up to 0.15 for lines above 170 cm⁻¹, and mostly by up to 0.4 for those from 90 to 150, and none under 90 was compared. For a line near 90 cm⁻¹ that pressure softens fast, they were −5.9 and −4.4.", "Polar modes are taken at their transverse frequencies.", "The cell's angles change too, so the axes' changes needn't add up to the volume's.", "The remaining notes are on the crystal's structure and ground state.", "In our tests on oxides, the gap in r²SCAN with a U missed measured ones by 0.5 eV on average, and was about as often too wide as too narrow.", "r²SCAN+U can choose the wrong magnetic order, or give one to a crystal that really has none."], "values": {"highest_mode_slope_cm-1_per_GPa": 5.8, "highest_mode_gruneisen_parameter": 0.45, "least_gruneisen_parameter_of_modes_from_50_cm-1": 0.18, "modes": [{"frequency_cm-1": 78, "symmetry": "Au", "allowed_in": "infrared", "gruneisen_parameter": 1.2, "slope_cm-1_per_GPa": 1.0, "kinetic_energy_and_motion": "Sr 63%, O 15%"}, {"frequency_cm-1": 87, "symmetry": "Bu", "allowed_in": "infrared", "gruneisen_parameter": 3.5, "slope_cm-1_per_GPa": 3.2, "kinetic_energy_and_motion": "Sr 89%"}, {"frequency_cm-1": 98, "symmetry": "Au", "allowed_in": "infrared", "gruneisen_parameter": 3.3, "slope_cm-1_per_GPa": 3.4, "kinetic_energy_and_motion": "Sr 75%"}, {"frequency_cm-1": 99, "symmetry": "Bu", "allowed_in": "infrared", "gruneisen_parameter": 1.8, "slope_cm-1_per_GPa": 1.8, "kinetic_energy_and_motion": "Sr 61%, Fe 21%"}, {"frequency_cm-1": 108, "symmetry": "Ag", "allowed_in": "Raman", "gruneisen_parameter": 0.8, "slope_cm-1_per_GPa": 0.9, "kinetic_energy_and_motion": "O 75%, P 19%"}, {"frequency_cm-1": 110, "symmetry": "Au", "allowed_in": "infrared", "gruneisen_parameter": 0.8, "slope_cm-1_per_GPa": 0.9, "kinetic_energy_and_motion": "Fe 35%, O 29%, Sr 24%"}, {"frequency_cm-1": 113, "symmetry": "Bu", "allowed_in": "infrared", "gruneisen_parameter": 0.3, "slope_cm-1_per_GPa": 0.3, "kinetic_energy_and_motion": "O 47%, Fe 24%, Sr 21%"}, {"frequency_cm-1": 122, "symmetry": "Au", "allowed_in": "infrared", "gruneisen_parameter": 2.2, "slope_cm-1_per_GPa": 2.9, "kinetic_energy_and_motion": "Sr 35%, Fe 29%, O 25%"}, {"frequency_cm-1": 131, "symmetry": "Bg", "allowed_in": "Raman", "gruneisen_parameter": 0.3, "slope_cm-1_per_GPa": 0.5, "kinetic_energy_and_motion": "Fe 50%, O 31%, P 19%"}, {"frequency_cm-1": 133, "symmetry": "Ag", "allowed_in": "Raman", "gruneisen_parameter": 0.6, "slope_cm-1_per_GPa": 0.8, "kinetic_energy_and_motion": "Fe 52%, O 35%"}, {"frequency_cm-1": 136, "symmetry": "Bu", "allowed_in": "infrared", "gruneisen_parameter": 1.2, "slope_cm-1_per_GPa": 1.8, "kinetic_energy_and_motion": "Fe 54%, O 29%, Sr 16%"}, {"frequency_cm-1": 137, "symmetry": "Au", "allowed_in": "infrared", "gruneisen_parameter": 2.0, "slope_cm-1_per_GPa": 2.9, "kinetic_energy_and_motion": "Fe 36%, Sr 29%, O 26%"}, {"frequency_cm-1": 141, "symmetry": "Ag", "allowed_in": "Raman", "gruneisen_parameter": 0.9, "slope_cm-1_per_GPa": 1.4, "kinetic_energy_and_motion": "O 66%, P 23%"}, {"frequency_cm-1": 141, "symmetry": "Bg", "allowed_in": "Raman", "gruneisen_parameter": 1.5, "slope_cm-1_per_GPa": 2.2, "kinetic_energy_and_motion": "O 65%, P 25%; shifts P₂O₇ groups"}, {"frequency_cm-1": 143, "symmetry": "Bu", "allowed_in": "infrared", "gruneisen_parameter": 2.4, "slope_cm-1_per_GPa": 3.7, "kinetic_energy_and_motion": "O 48%, P 20%, Fe 19%"}, {"frequency_cm-1": 146, "symmetry": "Au", "allowed_in": "infrared", "gruneisen_parameter": 0.6, "slope_cm-1_per_GPa": 1.0, "kinetic_energy_and_motion": "O 44%, Fe 39%"}, {"frequency_cm-1": 151, "symmetry": "Bu", "allowed_in": "infrared", "gruneisen_parameter": 0.9, "slope_cm-1_per_GPa": 1.4, "kinetic_energy_and_motion": "Fe 51%, O 25%, Sr 21%"}, {"frequency_cm-1": 157, "symmetry": "Bg", "allowed_in": "Raman", "gruneisen_parameter": 1.8, "slope_cm-1_per_GPa": 3.0, "kinetic_energy_and_motion": "O 53%, P 28%, Fe 19%; shifts P₂O₇ groups"}, {"frequency_cm-1": 157, "symmetry": "Ag", "allowed_in": "Raman", "gruneisen_parameter": 0.9, "slope_cm-1_per_GPa": 1.5, "kinetic_energy_and_motion": "Fe 67%, O 24%"}, {"frequency_cm-1": 163, "symmetry": "Au", "allowed_in": "infrared", "gruneisen_parameter": 1.9, "slope_cm-1_per_GPa": 3.3, "kinetic_energy_and_motion": "O 44%, Fe 26%, P 15%"}, {"frequency_cm-1": 167, "symmetry": "Bu", "allowed_in": "infrared", "gruneisen_parameter": 1.1, "slope_cm-1_per_GPa": 2.0, "kinetic_energy_and_motion": "O 59%, Fe 22%"}, {"frequency_cm-1": 173, "symmetry": "Bg", "allowed_in": "Raman", "gruneisen_parameter": 0.61, "slope_cm-1_per_GPa": 1.1, "kinetic_energy_and_motion": "O 64%, Fe 22%"}, {"frequency_cm-1": 178, "symmetry": "Ag", "allowed_in": "Raman", "gruneisen_parameter": 1.08, "slope_cm-1_per_GPa": 2.0, "kinetic_energy_and_motion": "O 56%, P 31%; shifts P₂O₇ groups"}, {"frequency_cm-1": 179, "symmetry": "Bu", "allowed_in": "infrared", "gruneisen_parameter": 1.47, "slope_cm-1_per_GPa": 2.8, "kinetic_energy_and_motion": "O 42%, Fe 35%"}, {"frequency_cm-1": 179, "symmetry": "Au", "allowed_in": "infrared", "gruneisen_parameter": 0.32, "slope_cm-1_per_GPa": 0.6, "kinetic_energy_and_motion": "O 54%, Fe 36%"}, {"frequency_cm-1": 182, "symmetry": "Bg", "allowed_in": "Raman", "gruneisen_parameter": 0.58, "slope_cm-1_per_GPa": 1.1, "kinetic_energy_and_motion": "O 53%, Fe 40%"}, {"frequency_cm-1": 188, "symmetry": "Ag", "allowed_in": "Raman", "gruneisen_parameter": 1.26, "slope_cm-1_per_GPa": 2.5, "kinetic_energy_and_motion": "O 72%, P 15%; turns P₂O₇ groups"}, {"frequency_cm-1": 192, "symmetry": "Au", "allowed_in": "infrared", "gruneisen_parameter": 0.9, "slope_cm-1_per_GPa": 1.8, "kinetic_energy_and_motion": "Fe 50%, O 39%"}, {"frequency_cm-1": 193, "symmetry": "Bg", "allowed_in": "Raman", "gruneisen_parameter": 1.58, "slope_cm-1_per_GPa": 3.2, "kinetic_energy_and_motion": "O 53%, Fe 42%"}, {"frequency_cm-1": 193, "symmetry": "Bu", "allowed_in": "infrared", "gruneisen_parameter": 1.78, "slope_cm-1_per_GPa": 3.6, "kinetic_energy_and_motion": "Fe 39%, O 37%"}, {"frequency_cm-1": 194, "symmetry": "Au", "allowed_in": "infrared", "gruneisen_parameter": 1.52, "slope_cm-1_per_GPa": 3.1, "kinetic_energy_and_motion": "O 38%, Fe 35%, Sr 22%"}, {"frequency_cm-1": 205, "symmetry": "Bg", "allowed_in": "Raman", "gruneisen_parameter": 0.96, "slope_cm-1_per_GPa": 2.1, "kinetic_energy_and_motion": "O 75%, Fe 16%"}, {"frequency_cm-1": 207, "symmetry": "Ag", "allowed_in": "Raman", "gruneisen_parameter": 1.02, "slope_cm-1_per_GPa": 2.2, "kinetic_energy_and_motion": "O 66%, Fe 23%"}, {"frequency_cm-1": 211, "symmetry": "Bu", "allowed_in": "infrared", "gruneisen_parameter": 1.03, "slope_cm-1_per_GPa": 2.3, "kinetic_energy_and_motion": "O 61%, Fe 23%"}, {"frequency_cm-1": 212, "symmetry": "Au", "allowed_in": "infrared", "gruneisen_parameter": 1.21, "slope_cm-1_per_GPa": 2.7, "kinetic_energy_and_motion": "Fe 55%, O 36%"}, {"frequency_cm-1": 219, "symmetry": "Au", "allowed_in": "infrared", "gruneisen_parameter": 1.57, "slope_cm-1_per_GPa": 3.6, "kinetic_energy_and_motion": "O 63%, Fe 18%"}, {"frequency_cm-1": 221, "symmetry": "Bu", "allowed_in": "infrared", "gruneisen_parameter": 0.52, "slope_cm-1_per_GPa": 1.2, "kinetic_energy_and_motion": "Fe 63%, O 29%"}, {"frequency_cm-1": 225, "symmetry": "Ag", "allowed_in": "Raman", "gruneisen_parameter": 0.93, "slope_cm-1_per_GPa": 2.2, "kinetic_energy_and_motion": "O 72%, P 17%; turns P₂O₇ groups"}, {"frequency_cm-1": 227, "symmetry": "Bg", "allowed_in": "Raman", "gruneisen_parameter": 1.35, "slope_cm-1_per_GPa": 3.2, "kinetic_energy_and_motion": "O 66%, P 19%"}, {"frequency_cm-1": 230, "symmetry": "Au", "allowed_in": "infrared", "gruneisen_parameter": 1.34, "slope_cm-1_per_GPa": 3.2, "kinetic_energy_and_motion": "O 50%, Fe 37%"}, {"frequency_cm-1": 238, "symmetry": "Bg", "allowed_in": "Raman", "gruneisen_parameter": 1.25, "slope_cm-1_per_GPa": 3.1, "kinetic_energy_and_motion": "O 61%, Fe 37%; bends P₂O₇ groups"}, {"frequency_cm-1": 238, "symmetry": "Au", "allowed_in": "infrared", "gruneisen_parameter": 0.73, "slope_cm-1_per_GPa": 1.8, "kinetic_energy_and_motion": "O 84%; bends P₂O₇ groups"}, {"frequency_cm-1": 239, "symmetry": "Bu", "allowed_in": "infrared", "gruneisen_parameter": 1.64, "slope_cm-1_per_GPa": 4.2, "kinetic_energy_and_motion": "Fe 61%, O 32%"}, {"frequency_cm-1": 242, "symmetry": "Ag", "allowed_in": "Raman", "gruneisen_parameter": 1.19, "slope_cm-1_per_GPa": 3.0, "kinetic_energy_and_motion": "O 77%, Fe 17%; bends P₂O₇ groups"}, {"frequency_cm-1": 249, "symmetry": "Bg", "allowed_in": "Raman", "gruneisen_parameter": 1.11, "slope_cm-1_per_GPa": 2.9, "kinetic_energy_and_motion": "O 68%, P 17%, Fe 15%"}, {"frequency_cm-1": 251, "symmetry": "Bu", "allowed_in": "infrared", "gruneisen_parameter": 1.03, "slope_cm-1_per_GPa": 2.7, "kinetic_energy_and_motion": "O 88%"}, {"frequency_cm-1": 256, "symmetry": "Au", "allowed_in": "infrared", "gruneisen_parameter": 1.05, "slope_cm-1_per_GPa": 2.9, "kinetic_energy_and_motion": "Fe 56%, O 36%"}, {"frequency_cm-1": 256, "symmetry": "Ag", "allowed_in": "Raman", "gruneisen_parameter": 1.22, "slope_cm-1_per_GPa": 3.3, "kinetic_energy_and_motion": "O 49%, Fe 43%"}, {"frequency_cm-1": 264, "symmetry": "Bg", "allowed_in": "Raman", "gruneisen_parameter": 1.49, "slope_cm-1_per_GPa": 4.2, "kinetic_energy_and_motion": "O 76%, P 20%"}, {"frequency_cm-1": 264, "symmetry": "Bu", "allowed_in": "infrared", "gruneisen_parameter": 1.5, "slope_cm-1_per_GPa": 4.2, "kinetic_energy_and_motion": "Fe 53%, O 39%"}, {"frequency_cm-1": 266, "symmetry": "Ag", "allowed_in": "Raman", "gruneisen_parameter": 2.11, "slope_cm-1_per_GPa": 5.9, "kinetic_energy_and_motion": "O 53%, Fe 32%, P 16%; stretches Fe–O"}, {"frequency_cm-1": 280, "symmetry": "Bu", "allowed_in": "infrared", "gruneisen_parameter": 1.59, "slope_cm-1_per_GPa": 4.7, "kinetic_energy_and_motion": "O 56%, Fe 27%, P 16%; stretches Fe–O"}, {"frequency_cm-1": 280, "symmetry": "Au", "allowed_in": "infrared", "gruneisen_parameter": 1.68, "slope_cm-1_per_GPa": 5.0, "kinetic_energy_and_motion": "O 55%, Fe 34%"}, {"frequency_cm-1": 286, "symmetry": "Ag", "allowed_in": "Raman", "gruneisen_parameter": 1.26, "slope_cm-1_per_GPa": 3.8, "kinetic_energy_and_motion": "O 86%; bends P₂O₇ groups"}, {"frequency_cm-1": 289, "symmetry": "Bg", "allowed_in": "Raman", "gruneisen_parameter": 1.67, "slope_cm-1_per_GPa": 5.1, "kinetic_energy_and_motion": "O 72%, Fe 19%; stretches Fe–O"}, {"frequency_cm-1": 292, "symmetry": "Bu", "allowed_in": "infrared", "gruneisen_parameter": 1.41, "slope_cm-1_per_GPa": 4.4, "kinetic_energy_and_motion": "O 77%; bends P₂O₇ groups"}, {"frequency_cm-1": 301, "symmetry": "Au", "allowed_in": "infrared", "gruneisen_parameter": 1.66, "slope_cm-1_per_GPa": 5.3, "kinetic_energy_and_motion": "O 70%, Fe 22%; stretches Fe–O"}, {"frequency_cm-1": 355, "symmetry": "Au", "allowed_in": "infrared", "gruneisen_parameter": 0.7, "slope_cm-1_per_GPa": 2.6, "kinetic_energy_and_motion": "O 88%; bends P₂O₇ groups"}, {"frequency_cm-1": 357, "symmetry": "Ag", "allowed_in": "Raman", "gruneisen_parameter": 0.76, "slope_cm-1_per_GPa": 2.9, "kinetic_energy_and_motion": "O 96%; bends P₂O₇ groups"}, {"frequency_cm-1": 363, "symmetry": "Bg", "allowed_in": "Raman", "gruneisen_parameter": 0.81, "slope_cm-1_per_GPa": 3.1, "kinetic_energy_and_motion": "O 87%; bends P₂O₇ groups"}, {"frequency_cm-1": 367, "symmetry": "Ag", "allowed_in": "Raman", "gruneisen_parameter": 0.84, "slope_cm-1_per_GPa": 3.3, "kinetic_energy_and_motion": "O 89%; bends P₂O₇ groups"}, {"frequency_cm-1": 374, "symmetry": "Ag", "allowed_in": "Raman", "gruneisen_parameter": 1.22, "slope_cm-1_per_GPa": 4.8, "kinetic_energy_and_motion": "O 96%; bends P₂O₇ groups"}, {"frequency_cm-1": 374, "symmetry": "Bu", "allowed_in": "infrared", "gruneisen_parameter": 0.69, "slope_cm-1_per_GPa": 2.7, "kinetic_energy_and_motion": "O 85%; bends P₂O₇ groups"}, {"frequency_cm-1": 380, "symmetry": "Au", "allowed_in": "infrared", "gruneisen_parameter": 1.04, "slope_cm-1_per_GPa": 4.2, "kinetic_energy_and_motion": "O 84%; bends P₂O₇ groups"}, {"frequency_cm-1": 380, "symmetry": "Bg", "allowed_in": "Raman", "gruneisen_parameter": 0.72, "slope_cm-1_per_GPa": 2.9, "kinetic_energy_and_motion": "O 88%; bends P₂O₇ groups"}, {"frequency_cm-1": 388, "symmetry": "Bu", "allowed_in": "infrared", "gruneisen_parameter": 0.79, "slope_cm-1_per_GPa": 3.2, "kinetic_energy_and_motion": "O 83%; bends P₂O₇ groups"}, {"frequency_cm-1": 395, "symmetry": "Au", "allowed_in": "infrared", "gruneisen_parameter": 1.09, "slope_cm-1_per_GPa": 4.5, "kinetic_energy_and_motion": "O 91%; bends P₂O₇ groups"}, {"frequency_cm-1": 405, "symmetry": "Bu", "allowed_in": "infrared", "gruneisen_parameter": 1.39, "slope_cm-1_per_GPa": 6.0, "kinetic_energy_and_motion": "O 83%; bends P₂O₇ groups"}, {"frequency_cm-1": 406, "symmetry": "Bg", "allowed_in": "Raman", "gruneisen_parameter": 0.92, "slope_cm-1_per_GPa": 3.9, "kinetic_energy_and_motion": "O 91%; bends P₂O₇ groups"}, {"frequency_cm-1": 443, "symmetry": "Bg", "allowed_in": "Raman", "gruneisen_parameter": 0.51, "slope_cm-1_per_GPa": 2.4, "kinetic_energy_and_motion": "O 88%; bends P₂O₇ groups"}, {"frequency_cm-1": 447, "symmetry": "Bu", "allowed_in": "infrared", "gruneisen_parameter": 0.39, "slope_cm-1_per_GPa": 1.8, "kinetic_energy_and_motion": "O 92%; bends P₂O₇ groups"}, {"frequency_cm-1": 457, "symmetry": "Ag", "allowed_in": "Raman", "gruneisen_parameter": 0.41, "slope_cm-1_per_GPa": 2.0, "kinetic_energy_and_motion": "O 91%; bends P₂O₇ groups"}, {"frequency_cm-1": 464, "symmetry": "Au", "allowed_in": "infrared", "gruneisen_parameter": 0.39, "slope_cm-1_per_GPa": 1.9, "kinetic_energy_and_motion": "O 90%; bends P₂O₇ groups"}, {"frequency_cm-1": 468, "symmetry": "Bg", "allowed_in": "Raman", "gruneisen_parameter": 0.54, "slope_cm-1_per_GPa": 2.7, "kinetic_energy_and_motion": "O 94%; bends P₂O₇ groups"}, {"frequency_cm-1": 469, "symmetry": "Bu", "allowed_in": "infrared", "gruneisen_parameter": 0.48, "slope_cm-1_per_GPa": 2.4, "kinetic_energy_and_motion": "O 92%; bends P₂O₇ groups"}, {"frequency_cm-1": 480, "symmetry": "Ag", "allowed_in": "Raman", "gruneisen_parameter": 0.54, "slope_cm-1_per_GPa": 2.7, "kinetic_energy_and_motion": "O 94%; bends P₂O₇ groups"}, {"frequency_cm-1": 489, "symmetry": "Au", "allowed_in": "infrared", "gruneisen_parameter": 0.38, "slope_cm-1_per_GPa": 2.0, "kinetic_energy_and_motion": "O 83%; bends P₂O₇ groups"}, {"frequency_cm-1": 512, "symmetry": "Bg", "allowed_in": "Raman", "gruneisen_parameter": 0.21, "slope_cm-1_per_GPa": 1.1, "kinetic_energy_and_motion": "O 73%, P 25%; bends P₂O₇ groups"}, {"frequency_cm-1": 512, "symmetry": "Ag", "allowed_in": "Raman", "gruneisen_parameter": 0.18, "slope_cm-1_per_GPa": 1.0, "kinetic_energy_and_motion": "O 73%, P 27%; bends P₂O₇ groups"}, {"frequency_cm-1": 513, "symmetry": "Bu", "allowed_in": "infrared", "gruneisen_parameter": 0.34, "slope_cm-1_per_GPa": 1.8, "kinetic_energy_and_motion": "O 77%, P 22%; bends P₂O₇ groups"}, {"frequency_cm-1": 518, "symmetry": "Au", "allowed_in": "infrared", "gruneisen_parameter": 0.54, "slope_cm-1_per_GPa": 3.0, "kinetic_energy_and_motion": "O 81%, P 17%; bends P₂O₇ groups"}, {"frequency_cm-1": 527, "symmetry": "Ag", "allowed_in": "Raman", "gruneisen_parameter": 0.28, "slope_cm-1_per_GPa": 1.6, "kinetic_energy_and_motion": "O 70%, P 29%; bends P₂O₇ groups"}, {"frequency_cm-1": 531, "symmetry": "Au", "allowed_in": "infrared", "gruneisen_parameter": 0.32, "slope_cm-1_per_GPa": 1.8, "kinetic_energy_and_motion": "O 72%, P 27%; bends P₂O₇ groups"}, {"frequency_cm-1": 534, "symmetry": "Bu", "allowed_in": "infrared", "gruneisen_parameter": 0.24, "slope_cm-1_per_GPa": 1.4, "kinetic_energy_and_motion": "O 73%, P 25%; bends P₂O₇ groups"}, {"frequency_cm-1": 537, "symmetry": "Bg", "allowed_in": "Raman", "gruneisen_parameter": 0.27, "slope_cm-1_per_GPa": 1.5, "kinetic_energy_and_motion": "O 78%, P 21%; bends P₂O₇ groups"}, {"frequency_cm-1": 547, "symmetry": "Au", "allowed_in": "infrared", "gruneisen_parameter": 0.24, "slope_cm-1_per_GPa": 1.4, "kinetic_energy_and_motion": "O 67%, P 30%; bends P₂O₇ groups"}, {"frequency_cm-1": 548, "symmetry": "Ag", "allowed_in": "Raman", "gruneisen_parameter": 0.22, "slope_cm-1_per_GPa": 1.3, "kinetic_energy_and_motion": "O 70%, P 29%; bends P₂O₇ groups"}, {"frequency_cm-1": 555, "symmetry": "Bg", "allowed_in": "Raman", "gruneisen_parameter": 0.25, "slope_cm-1_per_GPa": 1.5, "kinetic_energy_and_motion": "O 63%, P 36%; bends P₂O₇ groups"}, {"frequency_cm-1": 557, "symmetry": "Bu", "allowed_in": "infrared", "gruneisen_parameter": 0.3, "slope_cm-1_per_GPa": 1.8, "kinetic_energy_and_motion": "O 76%, P 22%; bends P₂O₇ groups"}, {"frequency_cm-1": 567, "symmetry": "Bu", "allowed_in": "infrared", "gruneisen_parameter": 0.28, "slope_cm-1_per_GPa": 1.7, "kinetic_energy_and_motion": "O 65%, P 32%; bends P₂O₇ groups"}, {"frequency_cm-1": 572, "symmetry": "Au", "allowed_in": "infrared", "gruneisen_parameter": 0.26, "slope_cm-1_per_GPa": 1.6, "kinetic_energy_and_motion": "O 75%, P 23%; bends P₂O₇ groups"}, {"frequency_cm-1": 573, "symmetry": "Ag", "allowed_in": "Raman", "gruneisen_parameter": 0.32, "slope_cm-1_per_GPa": 2.0, "kinetic_energy_and_motion": "O 77%, P 23%; bends P₂O₇ groups"}, {"frequency_cm-1": 583, "symmetry": "Bg", "allowed_in": "Raman", "gruneisen_parameter": 0.34, "slope_cm-1_per_GPa": 2.1, "kinetic_energy_and_motion": "O 80%, P 19%; bends P₂O₇ groups"}, {"frequency_cm-1": 596, "symmetry": "Au", "allowed_in": "infrared", "gruneisen_parameter": 0.31, "slope_cm-1_per_GPa": 1.9, "kinetic_energy_and_motion": "O 79%, P 20%; bends P₂O₇ groups"}, {"frequency_cm-1": 607, "symmetry": "Ag", "allowed_in": "Raman", "gruneisen_parameter": 0.35, "slope_cm-1_per_GPa": 2.2, "kinetic_energy_and_motion": "O 77%, P 22%; bends P₂O₇ groups"}, {"frequency_cm-1": 609, "symmetry": "Bg", "allowed_in": "Raman", "gruneisen_parameter": 0.37, "slope_cm-1_per_GPa": 2.4, "kinetic_energy_and_motion": "O 85%; bends P₂O₇ groups"}, {"frequency_cm-1": 612, "symmetry": "Bu", "allowed_in": "infrared", "gruneisen_parameter": 0.37, "slope_cm-1_per_GPa": 2.4, "kinetic_energy_and_motion": "O 82%, P 16%; bends P₂O₇ groups"}, {"frequency_cm-1": 721, "symmetry": "Ag", "allowed_in": "Raman", "gruneisen_parameter": 0.37, "slope_cm-1_per_GPa": 2.9, "kinetic_energy_and_motion": "P 53%, O 47%; stretches P–O symmetrically"}, {"frequency_cm-1": 724, "symmetry": "Au", "allowed_in": "infrared", "gruneisen_parameter": 0.34, "slope_cm-1_per_GPa": 2.6, "kinetic_energy_and_motion": "P 53%, O 46%; stretches P–O symmetrically"}, {"frequency_cm-1": 734, "symmetry": "Bg", "allowed_in": "Raman", "gruneisen_parameter": 0.41, "slope_cm-1_per_GPa": 3.2, "kinetic_energy_and_motion": "P 51%, O 49%; stretches P–O symmetrically"}, {"frequency_cm-1": 735, "symmetry": "Bu", "allowed_in": "infrared", "gruneisen_parameter": 0.39, "slope_cm-1_per_GPa": 3.0, "kinetic_energy_and_motion": "P 50%, O 49%; stretches P–O symmetrically"}, {"frequency_cm-1": 923, "symmetry": "Bg", "allowed_in": "Raman", "gruneisen_parameter": 0.52, "slope_cm-1_per_GPa": 5.0, "kinetic_energy_and_motion": "O 81%, P 19%; stretches P–O"}, {"frequency_cm-1": 924, "symmetry": "Ag", "allowed_in": "Raman", "gruneisen_parameter": 0.53, "slope_cm-1_per_GPa": 5.2, "kinetic_energy_and_motion": "O 81%, P 19%; stretches P–O"}, {"frequency_cm-1": 931, "symmetry": "Bu", "allowed_in": "infrared", "gruneisen_parameter": 0.51, "slope_cm-1_per_GPa": 5.0, "kinetic_energy_and_motion": "O 81%, P 19%; stretches P–O"}, {"frequency_cm-1": 932, "symmetry": "Au", "allowed_in": "infrared", "gruneisen_parameter": 0.51, "slope_cm-1_per_GPa": 5.0, "kinetic_energy_and_motion": "O 81%, P 19%; stretches P–O"}, {"frequency_cm-1": 999, "symmetry": "Bu", "allowed_in": "infrared", "gruneisen_parameter": 0.43, "slope_cm-1_per_GPa": 4.6, "kinetic_energy_and_motion": "O 79%, P 21%; stretches P–O"}, {"frequency_cm-1": 1001, "symmetry": "Au", "allowed_in": "infrared", "gruneisen_parameter": 0.44, "slope_cm-1_per_GPa": 4.7, "kinetic_energy_and_motion": "O 78%, P 22%; stretches P–O"}, {"frequency_cm-1": 1013, "symmetry": "Bg", "allowed_in": "Raman", "gruneisen_parameter": 0.33, "slope_cm-1_per_GPa": 3.5, "kinetic_energy_and_motion": "O 91%; stretches P–O"}, {"frequency_cm-1": 1018, "symmetry": "Ag", "allowed_in": "Raman", "gruneisen_parameter": 0.32, "slope_cm-1_per_GPa": 3.4, "kinetic_energy_and_motion": "O 94%; stretches P–O antisymmetrically"}, {"frequency_cm-1": 1026, "symmetry": "Au", "allowed_in": "infrared", "gruneisen_parameter": 0.38, "slope_cm-1_per_GPa": 4.1, "kinetic_energy_and_motion": "O 92%; stretches P–O"}, {"frequency_cm-1": 1030, "symmetry": "Bu", "allowed_in": "infrared", "gruneisen_parameter": 0.38, "slope_cm-1_per_GPa": 4.2, "kinetic_energy_and_motion": "O 90%; stretches P–O"}, {"frequency_cm-1": 1033, "symmetry": "Bg", "allowed_in": "Raman", "gruneisen_parameter": 0.42, "slope_cm-1_per_GPa": 4.6, "kinetic_energy_and_motion": "O 84%, P 16%; stretches P–O"}, {"frequency_cm-1": 1041, "symmetry": "Ag", "allowed_in": "Raman", "gruneisen_parameter": 0.43, "slope_cm-1_per_GPa": 4.7, "kinetic_energy_and_motion": "O 82%, P 18%; stretches P–O symmetrically"}, {"frequency_cm-1": 1053, "symmetry": "Ag", "allowed_in": "Raman", "gruneisen_parameter": 0.43, "slope_cm-1_per_GPa": 4.7, "kinetic_energy_and_motion": "O 59%, P 41%; stretches P–O antisymmetrically"}, {"frequency_cm-1": 1056, "symmetry": "Au", "allowed_in": "infrared", "gruneisen_parameter": 0.39, "slope_cm-1_per_GPa": 4.3, "kinetic_energy_and_motion": "O 66%, P 34%; stretches P–O"}, {"frequency_cm-1": 1062, "symmetry": "Bg", "allowed_in": "Raman", "gruneisen_parameter": 0.44, "slope_cm-1_per_GPa": 5.0, "kinetic_energy_and_motion": "O 60%, P 40%; stretches P–O antisymmetrically"}, {"frequency_cm-1": 1066, "symmetry": "Bu", "allowed_in": "infrared", "gruneisen_parameter": 0.4, "slope_cm-1_per_GPa": 4.5, "kinetic_energy_and_motion": "O 64%, P 35%; stretches P–O"}, {"frequency_cm-1": 1088, "symmetry": "Ag", "allowed_in": "Raman", "gruneisen_parameter": 0.5, "slope_cm-1_per_GPa": 5.7, "kinetic_energy_and_motion": "O 58%, P 42%; stretches P–O antisymmetrically"}, {"frequency_cm-1": 1088, "symmetry": "Au", "allowed_in": "infrared", "gruneisen_parameter": 0.47, "slope_cm-1_per_GPa": 5.4, "kinetic_energy_and_motion": "O 58%, P 42%; stretches P–O antisymmetrically"}, {"frequency_cm-1": 1094, "symmetry": "Bu", "allowed_in": "infrared", "gruneisen_parameter": 0.51, "slope_cm-1_per_GPa": 5.9, "kinetic_energy_and_motion": "O 57%, P 43%; stretches P–O antisymmetrically"}, {"frequency_cm-1": 1107, "symmetry": "Au", "allowed_in": "infrared", "gruneisen_parameter": 0.47, "slope_cm-1_per_GPa": 5.5, "kinetic_energy_and_motion": "O 57%, P 43%; stretches P–O antisymmetrically"}, {"frequency_cm-1": 1117, "symmetry": "Bu", "allowed_in": "infrared", "gruneisen_parameter": 0.43, "slope_cm-1_per_GPa": 5.1, "kinetic_energy_and_motion": "O 56%, P 44%; stretches P–O antisymmetrically"}, {"frequency_cm-1": 1122, "symmetry": "Ag", "allowed_in": "Raman", "gruneisen_parameter": 0.41, "slope_cm-1_per_GPa": 4.9, "kinetic_energy_and_motion": "O 60%, P 40%; stretches P–O antisymmetrically"}, {"frequency_cm-1": 1131, "symmetry": "Bg", "allowed_in": "Raman", "gruneisen_parameter": 0.39, "slope_cm-1_per_GPa": 4.7, "kinetic_energy_and_motion": "O 56%, P 44%; stretches P–O antisymmetrically"}, {"frequency_cm-1": 1135, "symmetry": "Ag", "allowed_in": "Raman", "gruneisen_parameter": 0.38, "slope_cm-1_per_GPa": 4.6, "kinetic_energy_and_motion": "O 55%, P 44%; stretches P–O antisymmetrically"}, {"frequency_cm-1": 1158, "symmetry": "Bg", "allowed_in": "Raman", "gruneisen_parameter": 0.41, "slope_cm-1_per_GPa": 5.0, "kinetic_energy_and_motion": "O 57%, P 43%; stretches P–O antisymmetrically"}, {"frequency_cm-1": 1164, "symmetry": "Au", "allowed_in": "infrared", "gruneisen_parameter": 0.35, "slope_cm-1_per_GPa": 4.3, "kinetic_energy_and_motion": "O 56%, P 44%; stretches P–O antisymmetrically"}, {"frequency_cm-1": 1166, "symmetry": "Bu", "allowed_in": "infrared", "gruneisen_parameter": 0.33, "slope_cm-1_per_GPa": 4.0, "kinetic_energy_and_motion": "O 55%, P 45%; stretches P–O antisymmetrically"}, {"frequency_cm-1": 1212, "symmetry": "Bg", "allowed_in": "Raman", "gruneisen_parameter": 0.45, "slope_cm-1_per_GPa": 5.8, "kinetic_energy_and_motion": "O 57%, P 43%; stretches P–O antisymmetrically"}], "bulk_modulus_GPa": 94, "percent_change_of_axes_for_1_percent_of_volume": {"a": 0.36, "b": 0.44, "c": 0.26}}, "structure": {"cell": {"a": 7.569, "b": 7.756, "c": 9.605, "beta": 112.14}, "sites": [["Sr", "2a", 0, 0, 0], ["Fe", "2b", 0.5, 0, 0], ["Fe", "4e", 0.3104, 0.1236, 0.4715], ["P", "4e", 0.1026, 0.0544, 0.7033], ["P", "4e", 0.3875, 0.7048, 0.1932], ["O", "4e", 0.0971, 0.5108, 0.8049], ["O", "4e", 0.1171, 0.1789, 0.5876], ["O", "4e", 0.184, 0.6302, 0.1794], ["O", "4e", 0.2245, 0.1116, 0.865], ["O", "4e", 0.3416, 0.6246, 0.6099], ["O", "4e", 0.4713, 0.578, 0.1141], ["O", "4e", 0.5002, 0.7163, 0.3618]], "relaxed_in": "r²SCAN+U (U = 2.5 eV on Fe)", "starting_structure": "a calculated one from the Materials Project"}, "ground_state": {"method": "r²SCAN+U", "program": "dft", "energy_above_hull_meV_per_atom": 0, "magnetic_order": "antiferromagnetic"}, "notes_on_the_results": {"notes": ["A separate calculation of its harmonic spectrum, by frozen waves, found no imaginary mode at its own wavevectors."]}, "run_times": {"this_property": ["r²SCAN+U relaxation in a fixed cell, 7 runs (44 atoms, 80 k-points, spin-polarised): from 1.8 min (2 steps) to 6.5 min (6 steps) on 16 vCPUs (AMD EPYC), summing to 27 min.", "r²SCAN+U finite-difference Γ-point phonons with their ground state, 3 runs (44 atoms, 3×3×3 k-mesh, spin-polarised): 96 min to 2.7 h each on 16 vCPUs (Intel Xeon), summing to 7.0 h.", "Together these used 119 vCPU-hours."]}}